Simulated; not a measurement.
{"material": "amorphous C₅₀Si₅₀ at 2.513 g/cm³", "family": "covalent amorphous films", "design": {"base": "Si", "second": "C", "second_percent": 50, "third": null, "third_percent": 0, "fourth": null, "fourth_percent": 0, "packing": 97}, "nominal_atomic_percent": {"C": 50.0, "Si": 50.0}, "method": "One cell of this glass, which learned potentials quenched from the melt and DFT then relaxed. One cell's values scatter about the glass's. Springs hindered gas molecules from forming while it was hot, and where there is Si they also hinder any O from bonding to C or H. The density is an input. So fast a quench leaves far more dangling bonds than a real film has, and the composition may really crystallise or unmix. VASP then calculated the cells in r²SCAN+rVV10 at one k-point, without spin. A cell counts as relaxed if no force is over 0.15 eV/Å. A learned potential proposes how the ions follow a strain or a field, and directions in which it slides are pinned. That can leave one cell's modulus a fifth too high. The moduli are Voigt's averages, an upper bound. Neighbours are counted within 0.4 Å of the sum of their covalent radii but not across four-membered rings, and their means are over the atoms other than hydrogen. The mean bond length averages each kind of bond's median, and leaves out bonds to hydrogen. The formation energy is from the elements' crystals and molecules, whose runs had their own cutoff and k-meshes, with no correction. The electrons' responses are plain r²SCAN's. The spectrum is of independent electrons on a finer mesh, with the empty bands raised by HSE06's shift. The index is at 633 nm, from ε∞ in a finite field, with that spectrum's dispersion. A defect's absorption can pull a cell's index below √ε∞.", "check_against_measurements": {"summary": "Against measurements on deposited films, at their measured densities, this method's mean error, and its root-mean-square error in a change, were: Young's modulus 15% high and 31% (9 cases, and 4 with no value); index 31% high and 76% (10 cases, and 7 with no value); dielectric constant κ 4% low and 23% (13 cases, and 1 with no value). Over amorphous materials of all sorts, they were 1% high and 2% for 50 bond lengths, and 1% high and 13% for 53 coordination numbers. The index did no better than predicting no change. No formation energy or thermal conductivity was compared.", "properties": {"Young's modulus": {"bar": "missed, with an error in a change of 31%, against a bar of 22% and 143% for predicting no change", "least_change_taken_as_resolved": "37%"}, "dielectric constant κ": {"bar": "missed, with an error in a change of 23%, against a bar of 15% and 40% for predicting no change", "least_change_taken_as_resolved": "27%"}, "mean bond length": {"bar": "missed, with an error in a change of 2.7% among films, against a bar of 2% and 22% for predicting no change", "least_change_taken_as_resolved": "4%"}, "mean coordination number": {"bar": "missed, with an error in a change of 13% (15% among films), against a bar of 10% and 69% for predicting no change", "least_change_taken_as_resolved": "17%"}}, "failed": {"refractive index": "an error in a change of 76%, against a bar of 3.5% and 18% for predicting no change"}}, "atoms_in_the_cell": {"C": 50, "Si": 50}, "density_g_per_cm3": 2.513, "youngs_modulus_gpa": 221.719, "mean_coordination": 3.84, "mean_bond_length_angstrom": 1.926, "formation_energy_ev_per_atom": 0.275, "pressure_gpa": -9.79, "bulk_modulus_gpa": 109.774, "shear_modulus_gpa": 95.292, "failures": [], "structure_from_the_learned_potential": {"cubic_cell_side_angstrom": 10.983, "positions_angstrom": {"C": [[7.447, 1.771, 2.295], [0.796, 7.562, 6.416], [7.657, 5.424, 9.668], [10.127, 10.225, 2.61], [4.413, 1.967, 2.881], [9.753, 7.231, 3.842], [1.104, 4.451, 7.434], [2.328, 4.827, 10.543], [7.577, 6.329, 1.972], [5.157, 5.028, 1.006], [4.334, 0.768, 8.133], [1.644, 10.785, 6.186], [3.46, 5.512, 6.386], [9.281, 8.446, 0.336], [9.864, 9.478, 7.582], [4.557, 6.652, 9.423], [7.774, 1.486, 3.824], [8.151, 10.818, 9.508], [6.208, 5.643, 6.906], [5.814, 2.48, 5.954], [5.633, 0.791, 0.13], [7.802, 0.138, 6.44], [4.932, 3.657, 0.662], [1.584, 3.569, 2.317], [8.559, 2.46, 10.647], [4.108, 3.651, 8.461], [7.511, 9.353, 3.029], [1.72, 8.533, 3.666], [0.026, 2.514, 4.985], [0.039, 6.174, 1.559], [1.455, 9.855, 0.94], [4.999, 7.311, 3.87], [10.712, 0.385, 10.71], [2.837, 1.616, 10.95], [8.619, 3.362, 6.12], [5.678, 4.578, 4.28], [9.219, 6.6, 7.049], [3.045, 2.32, 5.67], [9.471, 3.951, 2.992], [5.01, 10.729, 4.949], [6.479, 8.691, 0.27], [0.217, 6.862, 9.394], [4.073, 9.58, 10.281], [2.103, 0.638, 3.304], [0.679, 5.517, 4.573], [4.504, 9.736, 2.422], [7.142, 8.33, 8.558], [3.156, 7.3, 1.198], [10.125, 1.651, 7.869], [6.996, 2.329, 8.518]], "Si": [[10.182, 6.585, 5.536], [6.815, 4.093, 5.873], [1.393, 9.001, 5.49], [4.642, 5.478, 8.034], [4.983, 5.98, 5.37], [2.881, 3.728, 6.987], [8.35, 0.104, 2.702], [0.364, 3.878, 3.684], [8.299, 1.816, 7.201], [6.541, 0.877, 5.262], [1.099, 10.149, 2.764], [7.802, 3.667, 9.503], [4.618, 2.919, 4.547], [5.709, 9.179, 3.787], [8.409, 3.173, 1.429], [9.113, 2.728, 4.433], [1.222, 5.383, 9.115], [10.452, 9.909, 0.781], [3.528, 8.071, 2.813], [7.19, 5.209, 0.487], [5.455, 8.205, 9.648], [3.574, 0.479, 6.532], [7.674, 8.138, 1.538], [5.862, 5.767, 2.808], [3.493, 3.331, 10.308], [1.553, 1.391, 4.952], [5.278, 2.3, 7.773], [3.996, 0.226, 3.427], [2.781, 8.801, 0.312], [7.597, 6.502, 7.968], [1.65, 5.856, 6.139], [5.669, 2.078, 1.513], [9.257, 5.798, 2.647], [0.559, 6.97, 3.312], [10.931, 0.037, 7.135], [1.414, 0.505, 0.012], [9.57, 1.17, 9.66], [5.283, 9.983, 0.739], [10.566, 3.214, 6.764], [7.112, 1.209, 10.068], [4.132, 0.441, 9.905], [2.652, 2.092, 2.087], [9.208, 8.984, 3.779], [8.004, 9.908, 7.888], [3.874, 6.11, 0.036], [10.498, 7.693, 7.794], [9.332, 10.147, 5.787], [1.37, 4.872, 1.159], [7.932, 9.081, 10.166], [10.496, 7.1, 0.027]]}}, "structure_relaxed_by_dft": {"cubic_cell_side_angstrom": 10.983, "positions_angstrom": {"C": [[7.463, 1.791, 2.291], [0.792, 7.565, 6.413], [7.773, 5.4, 9.619], [10.114, 10.247, 2.622], [4.425, 1.96, 2.886], [9.747, 7.225, 3.845], [1.091, 4.439, 7.422], [2.295, 4.821, 10.525], [7.568, 6.314, 1.944], [4.89, 5.001, 1.172], [4.329, 0.755, 8.135], [1.661, 10.788, 6.166], [3.455, 5.524, 6.403], [9.277, 8.45, 0.357], [9.852, 9.485, 7.567], [4.572, 6.624, 9.47], [7.761, 1.481, 3.834], [8.152, 10.799, 9.494], [6.205, 5.64, 6.906], [5.814, 2.47, 5.968], [5.621, 0.796, 0.127], [7.782, 0.116, 6.422], [4.938, 3.703, 0.705], [1.602, 3.578, 2.317], [8.567, 2.426, 10.646], [4.112, 3.644, 8.463], [7.497, 9.361, 3.033], [1.711, 8.55, 3.672], [0.036, 2.509, 4.995], [0.035, 6.172, 1.566], [1.433, 9.884, 0.954], [4.986, 7.302, 3.851], [10.708, 0.393, 10.69], [2.839, 1.638, 10.974], [8.612, 3.372, 6.126], [5.668, 4.57, 4.28], [9.223, 6.607, 7.045], [3.059, 2.311, 5.666], [9.509, 3.922, 2.995], [4.967, 10.719, 4.977], [6.474, 8.704, 0.264], [0.237, 6.891, 9.394], [4.044, 9.573, 10.279], [2.107, 0.653, 3.301], [0.699, 5.519, 4.554], [4.498, 9.741, 2.423], [7.129, 8.325, 8.551], [3.061, 7.32, 1.197], [10.122, 1.66, 7.855], [6.987, 2.304, 8.516]], "Si": [[10.199, 6.601, 5.542], [6.801, 4.087, 5.868], [1.435, 8.991, 5.494], [4.638, 5.478, 8.048], [4.978, 5.984, 5.373], [2.888, 3.723, 6.986], [8.339, 0.115, 2.711], [0.386, 3.872, 3.688], [8.295, 1.801, 7.18], [6.52, 0.869, 5.263], [1.094, 10.177, 2.772], [7.814, 3.615, 9.481], [4.622, 2.916, 4.551], [5.688, 9.181, 3.793], [8.524, 3.135, 1.428], [9.128, 2.708, 4.447], [1.187, 5.371, 9.103], [10.456, 9.915, 0.776], [3.509, 8.091, 2.798], [7.611, 5.21, 0.439], [5.455, 8.195, 9.677], [3.6, 0.468, 6.509], [7.66, 8.149, 1.53], [5.807, 5.752, 2.784], [3.491, 3.346, 10.283], [1.565, 1.394, 4.947], [5.268, 2.291, 7.776], [3.99, 0.228, 3.431], [2.732, 8.822, 0.304], [7.6, 6.527, 7.92], [1.644, 5.855, 6.131], [5.677, 2.083, 1.52], [9.282, 5.787, 2.663], [0.573, 6.975, 3.304], [10.911, 0.036, 7.116], [1.399, 0.546, 0.048], [9.562, 1.147, 9.618], [5.263, 9.986, 0.735], [10.568, 3.222, 6.761], [7.103, 1.17, 10.065], [4.122, 0.441, 9.905], [2.668, 2.096, 2.111], [9.197, 8.979, 3.778], [7.997, 9.897, 7.876], [3.786, 6.105, 0.062], [10.494, 7.716, 7.8], [9.34, 10.171, 5.769], [1.391, 4.893, 1.169], [7.932, 9.076, 10.153], [10.551, 7.149, 0.047]]}}, "run_times": ["melt and quenches on learned NEPs in LAMMPS, and an anneal on PET-MAD-S 1.6, 6 runs (100 atoms): 5,271 to 5,611 s each on 4 vCPUs (AMD EPYC).", "r²SCAN+rVV10 relaxation in VASP, 6 runs (100 atoms): 295 to 1,295 s each on 16 vCPUs (AMD EPYC, Intel Xeon).", "r²SCAN response to a field in VASP, 3 runs (100 atoms): 656 to 1,619 s each on 16 vCPUs (AMD EPYC, Intel Xeon).", "r²SCAN+rVV10 force constants in VASP, 3 runs (100 atoms): 618 to 706 s each on 16 vCPUs (AMD EPYC).", "r²SCAN+rVV10 elastic constants in VASP, 6 runs (100 atoms): 571 to 2,318 s each on 16 vCPUs (AMD EPYC, Intel Xeon).", "HSE06 levels in VASP, 4 runs (100 atoms): 95 to 663 s each on 16 vCPUs (AMD EPYC).", "r²SCAN optical spectrum in VASP, 4 runs (100 atoms): 458 to 508 s each on 16 vCPUs (AMD EPYC, Intel Xeon).", "r²SCAN response to a field in VASP, with no result: 82 s on 16 vCPUs (AMD EPYC)."]}